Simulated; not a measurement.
{"formula": "Y2Ni4PdGa3", "space_group": "P-4m2", "property": "Bader charges", "method": {"name": "r²SCAN, with Bader's analysis of the density", "program": "our DFT code", "known_error": "In our tests on over 100 crystals, our DFT code's and VASP's mean charges of an element differed by 0.01 e in the median, and by about 0.3 e at most, in perchlorates, where our DFT code's match a calculation with all the electrons."}, "notes": ["Sites are numbered by element in the order of the structure's list, and are given only where an element's atoms differ by 0.05 e or more.", "A Bader charge is not an oxidation state: in a salt it's usually smaller, and in an alloy it also counts how the atoms share the space.", "Our own script averages the atoms' charges, and gives any maximum of the density on a bond between two like atoms of a non-metal or metalloid to those atoms.", "Electrons between the atoms, as in an electride, count as an atom's unless the density has a maximum there."], "structure": {"cell": {"a": 3.852, "c": 10.737}, "sites": [["Y", "2g", 0, 0.5, 0.2558], ["Ni", "1a", 0, 0, 0], ["Ni", "1b", 0.5, 0.5, 0], ["Ni", "2g", 0, 0.5, 0.6502], ["Pd", "1c", 0.5, 0.5, 0.5], ["Ga", "1d", 0, 0, 0.5], ["Ga", "2g", 0, 0.5, 0.8706]], "relaxed_in": "r²SCAN", "starting_structure": "a calculated one from the Alexandria database"}, "values": {"mean_charges_e": {"Y": 1.73, "Ni": -0.59, "Pd": -0.74, "Ga": -0.12}, "charges_of_unlike_sites_e": {"Ni1": -0.43, "Ni2": -0.43, "Ni3": -0.74, "Ga1": 0.11, "Ga2": -0.24}, "mean_basin_volumes_Å3": {"Y": 15.1, "Ni": 15.6, "Pd": 19.0, "Ga": 16.0}}, "ground_state": {"method": "r²SCAN", "program": "our DFT code", "energy_above_hull_meV_per_atom": 79, "magnetic_order": "none"}, "run_times": {"this_property": ["Our DFT code, r²SCAN single point with Bader charges (10 atoms, 588 k-points): 1.8 min on 4 vCPUs (Intel Xeon)."]}}